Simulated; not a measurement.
{"formula": "V12Sn3Ge", "space_group": "Pmmm", "property": "a calculation that gave no result", "of": {"calculation": "the spins' linear response", "settings": {"transition": "Néel", "functional": "r2SCAN"}}, "method": {"name": "the spins' linear response, for the crystal as relaxed in r²SCAN", "program": "dft"}, "notes": ["The remaining notes are on the crystal's structure and ground state.", "r²SCAN can give a metal moments that are too large, or that the real one lacks, and can choose the wrong order."], "caution": "The crystal's structure or ground state is in some doubt; see the notes after the results.", "structure": {"cell": {"a": 4.913, "b": 4.919, "c": 9.853}, "sites": [["V", "2i", 0.2476, 0, 0], ["V", "2j", 0.2679, 0, 0.5], ["V", "2r", 0, 0.5, 0.1264], ["V", "2r", 0, 0.5, 0.3792], ["V", "4v", 0.5, 0.2553, 0.2642], ["Sn", "1f", 0.5, 0.5, 0], ["Sn", "2q", 0, 0, 0.2536], ["Ge", "1h", 0.5, 0.5, 0.5]], "relaxed_in": "r²SCAN", "starting_structure": "a calculated one from the Alexandria database"}, "ground_state": {"method": "r²SCAN", "program": "dft", "energy_above_hull_meV_per_atom": 33, "magnetic_order": "antiferromagnetic"}, "notes_on_the_results": {"notes": ["The calculation in r²SCAN gave no ordering temperature. The response couldn't be completed, as happens where a moment dies on the finer mesh or the state is unstable, so there are no values.", "The remaining notes are on the crystal's structure and ground state.", "In its magnetic order, a distortion strains the crystal by up to 0.3% and shifts atoms by up to 0.08 Å, which is averaged out in the structure that is given."]}, "run_times": {"this_calculation": ["r²SCAN single point (16 atoms, 64 k-points, spin-polarised, light settings): 59 s on 4 vCPUs (Intel Xeon).", "r²SCAN single point with exchange couplings, stopped by an error (16 atoms, 432 k-points, spin-polarised): 13 min on 16 vCPUs (AMD EPYC).", "Together these used 3.5 vCPU-hours."]}}